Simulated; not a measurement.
{"formula": "Sc3Co", "space_group": "P2_12_12_1", "property": "relaxed structure and formation energy", "method": {"name": "r²SCAN", "program": "dft", "known_error": "On magnetic metals in our tests, it missed measured formation enthalpies by 0.08 eV per atom and volumes by 2% on average. Its competing phases and elements may have used any of our builds. Put on one zero, their energies agreed within 0.13 meV per atom in nine of ten, but about one magnetic run in fifty ended in another state."}, "notes": ["A learned potential took the relaxation's first steps, and DFT finished it. No distortion of lower symmetry was looked for, except any that an order of spins or orbitals brings, so the crystal may be unstable against one.", "The hull is built from a list of measured and predicted phases of these elements, in the same method. Most of those were relaxed by a learned potential and then loosely by DFT, which in a few left the potential's cell as it was.", "In our tests the cohesive energies of 22 transition metals missed by 0.4 eV per atom on average, and a compound carries its elements' errors in proportion.", "The states at the Fermi level are averaged over about 0.1 eV.", "A label such as Sc1 counts that element's sites, in the structure's order.", "The formation energy is relative to hcp Sc (ferromagnetic in r²SCAN, unlike the real metal; the moments lower that metal by about 40 meV per Sc atom) and ferromagnetic fcc Co (lower in r²SCAN than its usual form).", "r²SCAN puts the magnetic metals Cr, Fe and Co too low in energy beside many of their compounds, so one that has been made can seem unstable, most of all where that element is among its competing phases. In our tests, the formation energies of CoSb, Co₂P, Zr₂Co, HfCo₂, FeGe, FeSi and Cr₃Si lay about 0.1 to 0.2 eV per atom above measured ones, but those of Pt's alloys with Cr or Fe (CrPt₃, FePt, FePt₃ and Fe₃Pt) lay about as far below."], "caution": "Some of these results are doubtful; see the notes after them.", "structure": {"cell": {"a": 5.852, "b": 6.361, "c": 8.658}, "sites": [["Sc", "4a", 0.0508, 0.187, 0.0628], ["Sc", "4a", 0.0915, 0.1731, 0.4334], ["Sc", "4a", 0.124, 0.4553, 0.7469], ["Co", "4a", 0.215, 0.8977, 0.2233]], "relaxed_in": "r²SCAN", "before_relaxation": {"source": "a guess, made by putting other elements into another crystal's structure, and relaxing or resizing it with learned potentials", "space_group": "P2_12_12_1", "cell": {"a": 5.821, "b": 6.457, "c": 8.641}, "sites": [["Sc", "4a", 0.0399, 0.1938, 0.0655], ["Sc", "4a", 0.1028, 0.1733, 0.4268], ["Sc", "4a", 0.1152, 0.4543, 0.7446], ["Co", "4a", 0.2138, 0.8951, 0.2101]]}}, "values": {"formation_energy_eV_per_atom": -0.131, "energy_above_hull_meV_per_atom": 17, "cohesive_energy_eV_per_atom": 4.33, "band_gap_eV": 0.0, "states_at_fermi_level_per_eV_per_atom": 0.92, "unenhanced_sommerfeld_coefficient_mJ_per_K2_per_mol_of_atoms": 2.18, "density_g_per_cm3": 3.99, "volume_Å3_per_atom": 20.15, "magnetic_order": "antiferromagnetic", "kind_of_order_is_decided_in_this_method": false, "net_moment_μB_per_formula_unit": 0.0, "dimensions_of_bonding": 3, "is_polar": false, "nearest_neighbours_Å": {"Sc–Co": 2.44}, "neighbours": {"Sc1": "2 Co at 2.50 and 2.76 Å (102° apart) and 10 Sc at 3.13 to 3.37 Å [1 more Co at 3.29 Å]", "Sc2": "3 Co (1 at 2.63, 1 at 2.66 and 1 at 2.79 Å) and 11 Sc at 3.20 to 3.58 Å", "Sc3": "2 Co at 2.44 and 2.58 Å (134° apart) and 11 Sc at 3.13 to 3.58 Å", "Co": "7 Sc at 2.44 to 2.79 Å"}, "lowest_mixture_of_other_formulas": [{"formula": "ScCo", "space_group": "Pm-3m", "share_of_atoms": 0.5, "formation_energy_eV_per_atom": -0.295, "structure_is_from": "the Materials Project"}, {"formula": "Sc", "share_of_atoms": 0.5}], "energy_above_that_mixture_meV_per_atom": 17}, "notes_on_the_results": {"notes": ["Another structure of this formula, in space group Pnma, lies 2 meV per atom above the crystal, which counts as a tie, and has nearly the same volume.", "The magnetic order is undecided, since the lowest states are too close to rank with confidence. Only some starts reach its moments, and DFT often gives such a metal moments that the real one lacks, so this one's may not be real."]}, "run_times": {"relaxation_and_ground_state": ["The learned potential PET-OMat, first guess at the structure, which DFT may not use (16 atoms): 8 s on 4 vCPUs (AMD EPYC).", "r²SCAN single point, 5 runs (16 atoms): from 43 s (150 k-points, light settings) to 2.9 min (36 k-points, spin-polarised) on 4 vCPUs (Intel Xeon), summing to 7.1 min.", "r²SCAN single point, 26 runs: from 11 s (16 atoms, 210 k-points, light settings) to 4.5 min (32 atoms, 105 k-points, spin-polarised, light settings) on 16 vCPUs, summing to 42 min.", "r²SCAN relaxation, 2 runs (16 atoms, 120 k-points): 23 s (2 steps) and 74 s (7 steps) on 16 vCPUs (Intel Xeon).", "r²SCAN single point with band energies (16 atoms, 280 k-points, bands at 214 k-points, spin-polarised): 2.3 min on 16 vCPUs (AMD EPYC).", "Together these used 13 vCPU-hours."]}}